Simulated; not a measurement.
{"formula": "LiInSnSe4", "space_group": "I-4", "property": "band gap", "method": {"name": "HSE06, without phonons or spin–orbit coupling, but for the values that name the coupling", "program": "dft", "known_error": "In our tests on 150 semiconductors to which it gave 1 to 4 eV, HSE06 missed the measured gap by 0.3 eV on average, and was up to about 1 eV too narrow in ionic ones."}, "notes": ["The change that spin–orbit coupling makes to the gap is from HSE06 made self-consistent with it.", "In our tests on 16 gaps under 4 eV, HSE06 with the coupling was 0.2 eV narrower than measured on average, and it can be 1 eV narrower in an ionic crystal."], "structure": {"cell": {"a": 5.919, "c": 11.111}, "sites": [["Li", "2a", 0, 0, 0], ["In", "2b", 0, 0, 0.5], ["Sn", "2c", 0, 0.5, 0.25], ["Se", "8g", 0.2345, 0.2579, 0.8663]], "relaxed_in": "r²SCAN+rVV10", "starting_structure": "a calculated one, made by putting other elements into a structure from the Materials Project or the Crystallography Open Database and relaxing it with the learned potential PET-OMat"}, "values": {"band_gap_eV": 2.3, "gap_type": "direct", "valence_top_at": "Γ", "conduction_bottom_at": "Γ", "least_direct_gap_eV": 2.3, "band_gap_with_spin_orbit_eV": 2.19, "least_direct_gap_with_spin_orbit_eV": 2.19}, "ground_state": {"method": "r²SCAN+rVV10", "program": "dft", "energy_above_hull_meV_per_atom": 30, "band_gap_eV": 1.79, "band_gap_with_spin_orbit_eV": 1.7, "magnetic_order": "none"}, "run_times": {"this_property": ["HSE06 single point with band energies (7 atoms, 4×4×4 k-mesh, bands at 1 k-point): 21 s on 16 vCPUs (Intel Xeon).", "HSE06 single point (7 atoms, 16 k-points): 6 s on 16 vCPUs (Intel Xeon).", "HSE06+SOC single point (7 atoms, 16 k-points): 54 s on 16 vCPUs (Intel Xeon).", "Together these used 22 vCPU-minutes."]}}